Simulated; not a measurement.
{"formula": "TiNbNi14", "space_group": "P4/mmm", "property": "magnetic ground state among collinear orders", "method": {"name": "r²SCAN", "program": "dft", "known_error": "On metals of V to Ni other than oxides and halides in our tests, it told rightly whether a magnet has a net moment or is an antiferromagnet in 82 of 96, made strong magnets' net moments 14% too large on average, and gave moments to 13 of 22 that have no magnetic order. Its competing phases and elements may have used any of our builds. Put on one zero, their energies agreed within 0.13 meV per atom in nine of ten, but about one magnetic run in fifty ended in another state."}, "notes": ["The moments are spins alone, and a site's is that within a sphere whose radius is about 0.4 of its atom's shortest bond.", "A label such as Ni1 counts that element's sites, in the structure's order.", "Moments that are too large can reverse the polarisation's sign, as they do in iron.", "In our tests r²SCAN made most magnetic metals' net moments too large, a few by over half. A weak moment can be several times too large, and even a large one may not be real."], "caution": "Some of these results are doubtful; see the notes after them.", "values": {"magnetic_order": "ferromagnetic", "kind_of_order_is_decided_in_this_method": true, "net_moment_μB_per_formula_unit": 5.47, "magnetisation_T": 0.36, "site_moments_μB": {"Ti": -0.15, "Nb": -0.1, "Ni1": 0.84, "Ni2": 0.9, "Ni3": 0.75, "Ni5": 0.39}, "spin_polarisation_at_fermi_level_percent": -84, "list_of_orders": [{"order": "parallel spins", "energy_meV_per_magnetic_atom": 0}, {"order": "spins opposed in all of the Ni5–Ni5 pairs at 3.64 Å", "energy_meV_per_magnetic_atom": 8.8}, {"order": "no moments", "energy_meV_per_magnetic_atom": 119}]}, "structure": {"cell": {"a": 5.027, "c": 7.055}, "sites": [["Ti", "1a", 0, 0, 0], ["Nb", "1c", 0.5, 0.5, 0], ["Ni", "1b", 0, 0, 0.5], ["Ni", "1d", 0.5, 0.5, 0.5], ["Ni", "2e", 0, 0.5, 0.5], ["Ni", "2f", 0, 0.5, 0], ["Ni", "8r", 0.2484, 0.2484, 0.258]], "relaxed_in": "r²SCAN", "starting_structure": "a calculated one from the Alexandria database"}, "ground_state": {"method": "r²SCAN", "program": "dft", "energy_above_hull_meV_per_atom": 40}, "notes_on_the_results": {"notes": ["By their coarse meshes of k-points, the list's energies can be several meV off.", "The polarisation is averaged over about 0.1 eV, and is negative since it favours the minority spin.", "This is the lowest state found from 11 collinear starts. The list's distances and energies, per magnetic atom, are from rougher runs with fewer k-points, on the structure relaxed from parallel spins. With the full k-points, and relaxed only where that promised a gain, the best other state lies 8.6 meV per magnetic atom higher. The atoms that count as magnetic here are 2/7 of the Ni."]}}